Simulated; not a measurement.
{"formula": "Mg5MnRh6", "space_group": "Cmmm", "property": "magnetic ground state among collinear orders", "method": {"name": "r²SCAN", "program": "our DFT code", "known_error": "On metals of V to Ni other than oxides and halides in our tests, it told rightly whether a magnet has a net moment or is an antiferromagnet in 82 of 96, made strong magnets' net moments 14% too large on average, and gave moments to 13 of 22 that have no magnetic order. Its competing phases and elements may have used any of our builds. Put on one zero, their energies agreed within 0.13 meV per atom in nine of ten, but about one magnetic run in fifty ended in another state."}, "notes": ["The moments are spins alone, and a site's is that within a sphere whose radius is about 0.4 of its atom's shortest bond.", "A label such as Rh2 counts that element's sites, in the structure's order.", "Plain r²SCAN's moments in the antiferromagnetic metals that we tested were about right where the measured ones are large, but 1 to 2 μB too high where those are about 2 μB or less. Plain r²SCAN also gives moments, small or large, to many metals that have no magnetic order."], "caution": "Some of these results are doubtful; see the notes after them.", "structure": {"cell": {"a": 4.345, "b": 13.039, "c": 6.154}, "sites": [["Mg", "2a", 0, 0, 0], ["Mg", "4i", 0, 0.3333, 0], ["Mg", "4j", 0, 0.3318, 0.5], ["Mn", "2d", 0, 0, 0.5], ["Rh", "4l", 0, 0.5, 0.2584], ["Rh", "8n", 0, 0.1634, 0.2528]], "relaxed_in": "r²SCAN", "starting_structure": "a calculated one from the Alexandria database"}, "values": {"magnetic_order": "antiferromagnetic", "kind_of_order_is_decided_in_this_method": true, "net_moment_μB_per_formula_unit": 0.0, "site_moments_μB": {"Mn": [3.7, -3.7], "Rh2": [0.06, -0.06]}, "list_of_orders": [{"order": "the ground state's order (spins opposed in all of the Mn–Mn pairs at 4.35 Å, all at 6.15 Å and half at 6.88 Å)", "energy_meV_per_magnetic_atom": -65}, {"order": "spins opposed in none of the Mn–Mn pairs at 4.35 Å, all at 6.15 Å and all at 6.88 Å", "energy_meV_per_magnetic_atom": -63}, {"order": "spins opposed in none of the Mn–Mn pairs at 4.35 Å, all at 6.15 Å and none at 6.88 Å", "energy_meV_per_magnetic_atom": -54}, {"order": "spins opposed in all of the Mn–Mn pairs at 4.35 Å, none at 6.15 Å and half at 6.88 Å", "energy_meV_per_magnetic_atom": -22}, {"order": "parallel spins", "energy_meV_per_magnetic_atom": 0}]}, "ground_state": {"method": "r²SCAN", "program": "our DFT code", "energy_above_hull_meV_per_atom": 0}, "repeats": [{"of": "relaxation and ground state", "report": ["VASP relaxed Mg₅MnRh₆ again in r²SCAN, from our DFT code's structure but with its own starting spins, with VASP's own PAW files and energies of the elements. Our DFT code's values are in brackets.", "It has space group Cmmm, with a = 4.344 Å (4.345 Å), b = 13.037 Å (13.039 Å), c = 6.151 Å (6.154 Å), and no atom shifted by more than 0.003 Å within the cell.", "Formation energy: −0.483 eV per atom (−0.473).", "Volume: 14.51 Å³ per atom (14.53).", "Gap: 0.00 eV (0.00).", "Net moment: 0.00 μB per formula unit (0.00).", "Largest site moment: 3.71 μB (3.70).", "Magnetism: antiferromagnetic, with no net moment. Spins are opposed in all of the Mn–Mn pairs at 4.34 Å and in all at 6.15 Å. The spins form alternating (111) layers, 3.4 Å apart. The moments within atomic spheres, whose radii are about 0.4 of each atom's shortest bond and so grow with it, are Mn ±3.71, Rh2 ±0.06 μB.", "This is the lowest state found from six collinear starts. On the structure relaxed from parallel spins, rougher runs with fewer k-points give the states these energies in meV per Mn, by the share of Mn–Mn pairs that are opposed: this order (all at 4.34 Å, all at 6.15 Å and half at 6.87 Å), −73; none at 4.34 Å, all at 6.15 Å and all at 6.87 Å, −71; none at 4.34 Å, all at 6.15 Å and none at 6.87 Å, −62; all at 4.34 Å, none at 6.15 Å and half at 6.87 Å, −12.5; parallel, 0. With each relaxed and with the full k-points, this state lies 76 meV per Mn below parallel spins. The list leaves out further states, from +4.9 up."], "run_times": {"this_calculation": ["VASP, r²SCAN single point (12 atoms, 24 k-points, spin-polarised, light settings): 4.0 min on 4 vCPUs (AMD EPYC).", "VASP, r²SCAN single point, 8 runs (spin-polarised): from 6.7 min (12 atoms, 192 k-points, light settings) to 26 min (24 atoms, 96 k-points, light settings) on 16 vCPUs, summing to 2.5 h.", "VASP, r²SCAN single point (24 atoms, 150 k-points, spin-polarised): 29 min on 32 vCPUs (AMD EPYC).", "The learned potential PET-OMat, finite-difference Hessian to precondition DFT's relaxation, 3 runs: from 9 s to 13 s (both of those: 24 atoms) on 4 vCPUs (AMD EPYC), summing to 32 s.", "VASP, r²SCAN relaxation (12 atoms, 144 k-points, spin-polarised, 2 steps): 15 min on 16 vCPUs (AMD EPYC).", "VASP, r²SCAN relaxation, 2 runs (24 atoms, spin-polarised, 2 steps): 25 min (80 k-points) and 39 min (150 k-points) on 32 vCPUs (AMD EPYC).", "VASP, r²SCAN single point with band energies, 2 runs (24 atoms, 150 k-points, bands at 104 k-points, spin-polarised): 51 to 59 min each on 32 vCPUs.", "Together these used 153 vCPU-hours."]}}], "notes_on_the_results": {"notes": ["By their coarse meshes of k-points, the list's energies can be several meV off.", "Spins are opposed in all of the Mn–Mn pairs at 4.35 Å and in all at 6.15 Å. The spins form alternating (111) layers, 3.4 Å apart.", "This is the lowest state found from six collinear starts. The list's distances and energies, per Mn, are from rougher runs with fewer k-points, on the structure relaxed from parallel spins. With the two compared states relaxed and with the full k-points, this state lies 75 meV per Mn below parallel spins. The list leaves out further states, from +7.0 up."]}}